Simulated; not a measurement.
{"formula": "TiIr4Zn2Ge", "space_group": "P4/mmm", "property": "Mössbauer parameters", "of": {"nucleus": "193Ir"}, "method": {"name": "r²SCAN", "program": "dft", "known_error": "These runs use's own PAW data, which differ from the ground state's."}, "notes": ["Spin–orbit coupling is left out, which can move the gradients at and beside Ir. In our tests it moved some heavy elements' by next to nothing, and Bi's in Bi₂Se₃ by over half."], "structure": {"cell": {"a": 4.233, "c": 6.192}, "sites": [["Ti", "1a", 0, 0, 0], ["Ir", "4i", 0, 0.5, 0.2571], ["Zn", "1b", 0, 0, 0.5], ["Zn", "1c", 0.5, 0.5, 0], ["Ge", "1d", 0.5, 0.5, 0.5]], "relaxed_in": "r²SCAN", "starting_structure": "a calculated one from the Open Quantum Materials Database"}, "values": {"sites": {"Ir": {"isomer_shift_mm_per_s": -0.63, "quadrupole_splitting_mm_per_s": 0.38, "Vzz_1e21_V_per_m2": 2.49, "asymmetry": 0.16, "Vzz_axis": "along c"}}}, "ground_state": {"method": "r²SCAN", "program": "dft", "energy_above_hull_meV_per_atom": 35, "magnetic_order": "none"}, "notes_on_the_results": {"notes": ["The parameters are for atoms at rest. Velocities are for the γ ray of 73 keV. The splitting has the sign of eQVzz, for the ground level's tabulated quadrupole moment Q of +751 mb (Stone, IAEA, INDC(NDS)-0833, 2021).", "At Ir, a coarser mesh of k-points changes the quadrupole splitting by 0.03 mm/s.", "By Löwdin's projections in the DFT code, Ir's d orbitals hold 8.24 electrons, and dxy + dx²−y² − (dxz + dyz)/2 − dz² is −0.04, with z along the axis of Vzz. These counts move charge from anions to cations, so they compare only between sites with like neighbours, and to about 0.03 electron. A positive imbalance makes Vzz more positive, but uneven p orbitals, which aren't counted, often outweigh it.", "The isomer shift is against Ir metal, from the density at the nucleus by a straight line that is fitted to the measured shifts of 7 sites. So few sites make the known error itself unsure, and five of them are complex ions, which we calculated in salts of our own choice."]}, "run_times": {"this_property": ["r²SCAN single point with electric field gradients (8 atoms, 3,528 k-points): 91 s on 4 vCPUs (Intel Xeon).", "r²SCAN single point with electric field gradients on a coarser k-mesh as a check (8 atoms, 1,694 k-points): 26 s on 4 vCPUs (Intel Xeon).", "r²SCAN single point (8 atoms, 810 k-points): 23 s on 4 vCPUs (AMD EPYC).", "Together these used 9.3 vCPU-minutes."]}}